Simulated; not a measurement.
{"formula": "GaAs", "space_group": "F-43m", "property": "point defect", "of": {"defect": "interstitial Pd"}, "method": {"name": "r²SCAN supercell at one k-point, searched from several starting structures in PBEsol, corrected for its size, and set against HSE06's band edges, with the energies of the states that are stable or nearly so from a larger supercell of 128 atoms", "program": "VASP 6.6.1, with our DFT code for the band edges and the permittivity, and pydefect 0.10.1 for the correction", "known_error": "Twenty-nine levels of Ti to Cu, nearly all in tetrahedral semiconductors, were 0.2 eV from measured ones on average, but both in gaps of over 3.5 eV were 0.8 too high; formation energies were 0.5 eV off for Schottky and Frenkel pairs, nearly all in halides, and a like calculation of neutral oxygen vacancies was 0.8 eV off; those tests had no larger supercell and no 4d or 5d guest."}, "caution": "Some of these results are doubtful; see the notes after them.", "structure": {"cell": {"a": 5.666}, "sites": [["Ga", "4a", 0, 0, 0], ["As", "4c", 0.25, 0.25, 0.25]], "relaxed_in": "r²SCAN", "starting_structure": "a measured one from the Crystallography Open Database"}, "values": {"host_band_gap_eV": 1.35, "stable_charges": [0], "further_charges_may_be_stable": true, "transition_levels": [], "formation_energy_with_fermi_level_at_valence_band_top_eV": {"+3": 2.69, "+2": 2.17, "0": 2.06}, "formation_energy_with_fermi_level_in_mid_gap_eV": 2.06, "growth_for_these_energies": {"favours_the_defect": "most", "chemical_potentials_from_elements_at_0_K_eV": {"Pd": -0.62}, "in_equilibrium_with": ["solid PdAs₂ from the Materials Project", "solid Pd₂Ga from the Materials Project"]}}, "ground_state": {"method": "r²SCAN", "program": "our DFT code", "energy_above_hull_meV_per_atom": 0, "magnetic_order": "none"}, "notes_on_the_results": {"notes": ["Charges from +4 to 0 were calculated, in a supercell of 54 atoms whose images lie 12.0 Å apart. There, at one mean-value k-point, away from Γ, VASP relaxed 17 defect structures with PBEsol, and then, with r²SCAN, the best at each charge that the defect held. A relaxation stops, often at its first step in the second functional, once it is predicted to gain under 4 meV more in the first or 8 meV in the second, and that gain is counted. One that runs out of steps may have up to 50 meV left. The size correction (after Kumagai and Oba) uses a static permittivity of 13.6.", "Aligned by the mean electrostatic potential, HSE06's valence-band top lies 0.16 eV below r²SCAN's, and its conduction-band bottom 0.25 eV above r²SCAN's, whose gap is 0.94 eV with the supercell's settings. Unless it is said below, a deep level stays put while those edges move, so its depth changes by that edge's shift.", "With r²SCAN, VASP also relaxed the states that are stable or nearly so in a larger supercell, of 128 atoms whose images lie 16.0 Å apart, and corrected them likewise. That changed their energies by +0.15 eV at +2, +0.06 eV at +1 and −0.01 eV at 0. The results include those changes, while the structures and any other state's energy are the first cell's. Counting from the valence-band top, the first cell alone gave (+1/0) at 0.17 eV.", "The defect is neutral at every Fermi level, with no level in the gap. No positive state was found to be stable in the gap (though the crossing (+2/0) lies only 0.05 eV inside the valence band).", "At a charge of 0, it has 4 As at 2.57 Å and 6 Ga at 2.79 to 2.86 Å.", "At a charge of +2 it or the atoms near it can rearrange, but the best such structure that was found misses being stable by 0.11 eV where it comes nearest: it has 3 As at 2.45 to 2.48 Å and 3 Ga at 2.53 to 2.58 Å.", "From its element at 0 K, whatever else that would form, it costs 0.62 eV less.", "Where Pd has a partly filled d or f shell, its levels are less sure, since r²SCAN misplaces such a shell. No run was made at a negative charge, since the search stops where PBEsol shows no level of the defect's own for more electrons, so such a state isn't ruled out.", "These further numbers aren't settled. A state at a charge of +1 isn't counted, since a carrier is too loosely held for this method to be trusted on its energy. If it is counted, then by r²SCAN's own states, at +4, +3, +2, +1 and 0, (+1/0) lies 0.10 eV above the valence-band top. A carrier in a wide orbital is counted from its band edge there, and moves with it from r²SCAN to HSE06. The energy of so spread a hole depends on the cell. At its one k-point, the perfect crystal's highest filled level lies 0.14 eV below the valence-band top.", "These numbers aren't settled, and are only for information. With the Fermi level at the valence-band top, the formation energy came out at 3.94 eV at a charge of +4.", "At a charge of +3, where it isn't stable, the last carriers may be the band's own, which only so small a cell holds near the defect. Only its likeliest places were calculated, so a lower one may have been missed. Only the nearest neighbours are listed, so longer bonds may be left out.", "The functionals r²SCAN and HSE06 disagree on whether this defect can turn positive (a donor level): in r²SCAN it is stable at a charge of 0; in HSE06 at +1 and 0. A level counts here however deep it is, and needn't dope the crystal. In r²SCAN a state at a disputed charge isn't counted, so that difference may not be real. Further charges may be stable in each. No level has a value in two of them. These results aren't independent: the hybrid starts from r²SCAN's structures and spins and tries no other charge, and r²SCAN takes HSE06's band edges. The defect wasn't calculated in DD-RSH-CAM.", "Across a series of dopants between the atoms in this crystal, r²SCAN, HSE06 and DD-RSH-CAM mostly agree on the trend of the levels that all three give as values. Among 16 dopants, 66 pairs of those levels have the same charges and lie at least 5% of the gap apart in some functional, and all three put 65 of these pairs in the same order. That leaves out any level that one of them doesn't settle, on which they may agree less. On whether a dopant can turn positive, negative, both or neither anywhere in the gap, they agree for 18 of the 18 whose stable charges all three give.", "The remaining notes are on the crystal's structure and ground state.", "At its size, the gap in r²SCAN is typically 20 to 40% too narrow, by our tests, and can be under half the real one."]}, "run_times": {"this_property": ["Our DFT code, r²SCAN single point (2 atoms, 6×6×6 k-mesh): 3 s on 4 vCPUs (AMD EPYC).", "Our DFT code, HSE06 single point with band energies (2 atoms, 7×7×7 k-mesh, bands at 1 k-point): 8 s on 16 vCPUs (AMD EPYC).", "Our DFT code, r²SCAN single point with band energies (2 atoms, 7×7×7 k-mesh, bands at 4 k-points): 4 s on 4 vCPUs (AMD EPYC).", "Our DFT code, r²SCAN DFPT Γ-point phonons, permittivity and Born charges with their ground state (2 atoms, 8×8×8 k-mesh, further k-points of its own for the field's response): 16 s on 4 vCPUs (Intel Xeon).", "pydefect, finite-size charge corrections, 21 runs: 2 to 3 s each on 4 vCPUs, summing to 56 s.", "Its runs, timed or not, include those on the perfect crystal, and any on an element, but not those behind its hull of competing phases."]}}